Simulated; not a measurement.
{"formula": "Ni2MnIrO8", "space_group": "Cmmm", "property": "electric field gradients and quadrupole couplings", "method": {"name": "r²SCAN+U (U = 2.4 eV on Ni and 1.7 eV on Mn)", "program": "our DFT code", "known_error": "These runs use our DFT code's usual PAW data, as the ground state did."}, "notes": ["The gradients are for atoms at rest. Vzz is the tensor's principal value of largest size. A coupling is the size of eQVzz/h, for the isotope's tabulated quadrupole moment Q (Stone, IAEA, INDC(NDS)-0833, 2021). A site's number counts its element's sites in the structure's order.", "Spin–orbit coupling is left out, which can move the gradients at and beside Ir. In our tests it moved some heavy elements' by next to nothing, and Bi's in Bi₂Se₃ by over half.", "The gradients are those of the magnetic state, whose order, uneven filling of the orbitals or slight distortion can give a site a gradient or an asymmetry that the structure's symmetry forbids. Where it makes a site's atoms differ, the largest is given. An NQR line leaves out the hyperfine field of that order, which would split it.", "The remaining notes are on the crystal's structure and ground state.", "r²SCAN+U can choose the wrong magnetic order, or give one to a crystal that really has none."], "caution": "Some of these results are doubtful; see the notes after them.", "structure": {"cell": {"a": 6.232, "b": 6.453, "c": 5.949}, "sites": [["Ni", "4k", 0, 0, 0.2443], ["Mn", "2b", 0.5, 0, 0], ["Ir", "2c", 0.5, 0, 0.5], ["O", "4g", 0.2068, 0, 0], ["O", "4h", 0.2052, 0, 0.5], ["O", "8n", 0, 0.3114, 0.2464]], "relaxed_in": "r²SCAN+U (U = 2.4 eV on Ni and 1.7 eV on Mn)", "starting_structure": "a calculated one from the Alexandria database"}, "values": {"sites": {"Ni": {"Vzz_1e21_V_per_m2": 2.94, "asymmetry": 0.14, "isotope": "61Ni", "quadrupole_coupling_size_MHz": 11.5, "highest_NQR_line_MHz": 5.77}, "Mn": {"Vzz_1e21_V_per_m2": -7.24, "asymmetry": 0.92, "isotope": "55Mn", "quadrupole_coupling_size_MHz": 57.8, "highest_NQR_line_MHz": 15.5}, "Ir": {"Vzz_1e21_V_per_m2": -21.8, "asymmetry": 0.24, "Vzz_axis": "along c", "isotope": "191Ir", "quadrupole_coupling_size_MHz": 430, "highest_NQR_line_MHz": 217}, "O1": {"Vzz_1e21_V_per_m2": -2.84, "asymmetry": 0.18, "isotope": "17O", "quadrupole_coupling_size_MHz": 1.76, "highest_NQR_line_MHz": 0.524}, "O2": {"Vzz_1e21_V_per_m2": 2.26, "asymmetry": 0.01, "isotope": "17O", "quadrupole_coupling_size_MHz": 1.4, "highest_NQR_line_MHz": 0.419}, "O3": {"Vzz_1e21_V_per_m2": -6.04, "asymmetry": 0.73, "isotope": "17O", "quadrupole_coupling_size_MHz": 3.74, "highest_NQR_line_MHz": 1.04}}}, "ground_state": {"method": "r²SCAN+U", "program": "our DFT code", "energy_above_hull_meV_per_atom": 98, "magnetic_order": "ferrimagnetic"}, "notes_on_the_results": {"notes": ["By Löwdin's projections in our DFT code, Ir's d orbitals hold 6.58 electrons, and dxy + dx²−y² − (dxz + dyz)/2 − dz² is −0.23, with z along the axis of Vzz. These counts move charge from anions to cations, so they compare only between sites with like neighbours, and to about 0.03 electron. A positive imbalance makes Vzz more positive, but uneven p orbitals, which aren't counted, often outweigh it.", "The gradient at Ir is less sure than the known error says.", "The gradient at Ni is less sure than the known error says. In our repeats of gradients over 0.3 × 10²¹ V/m² that passed our other checks, our DFT code's and VASP's sizes differed by over a quarter at 17 of 48 sites of Ni, against 4% of the sites of most other elements.", "At Ni, Mn, O1, O2 and O3, a coarser mesh of k-points may change the gradient by up to a quarter, or by 0.04 × 10²¹ V/m² where it is small.", "Where the asymmetry is near 1, Vzz's sign and axis say little.", "The remaining notes are on the crystal's structure and ground state.", "Against the structure on which the magnetic orders were first compared, the lowest one's relaxation shifts atoms by up to 0.06 Å.", "The electrons with a U may settle in several states, and this is the lowest that a search found in this cell.", "The crystal comes out as a metal with its U, which suits insulators: a U favours moments, and an order of charges or orbitals that would open a gap can be missed."]}, "run_times": {"this_property": ["Our DFT code, r²SCAN+U single point with electric field gradients (12 atoms, 1,568 k-points, spin-polarised): 50 s on 16 vCPUs (Intel Xeon).", "Our DFT code, r²SCAN+U single point with electric field gradients on a coarser k-mesh as a check (12 atoms, 768 k-points, spin-polarised): 2.8 min on 4 vCPUs (Intel Xeon).", "Our DFT code, r²SCAN+U single point (12 atoms, 768 k-points, spin-polarised): 45 s on 16 vCPUs (AMD EPYC).", "Together these used 37 vCPU-minutes."]}}